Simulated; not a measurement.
{"formula": "Ca(OH)2", "space_group": "P-3m1", "property": "the electronic and static permittivities, Born charges and optical vibrations at Γ", "method": {"name": "the dielectric response, starting from the crystal as relaxed in HSE06", "program": "our DFT code", "run_in": "HSE06", "as_run": ["Our DFT code calculated the response to a field and the vibrations at Γ by perturbation theory in HSE06, for the relaxed crystal."], "by_quantity": ["birefringence: HSE06, of the electrons alone, at long wavelengths; in size", "refractive index: HSE06, of the electrons alone, at long wavelengths"], "in_general": "Perturbation theory gives the electronic permittivity and, except in most magnets, the Born charges. Where it can't take the ground state's functional, another stands in. Harmonic vibrations give the ions' part. Against measurements, r²SCAN's electronic permittivity was typically 5% off (HSE06's 2%), at worst 31% high or 66% low, and the top frequency 3%. Across 120 crystals, r²SCAN's static permittivity was typically 4% off below 20, and 21% above. Our DFT code gives the electrons' response and force constants. A repeat uses VASP. Our own scripts take slopes where runs give only forces or Berry phases, impose symmetry and sum rules, find the modes, and apply Gonze and Lee's formulas."}, "notes": ["Our DFT code calculated the response to a field and the vibrations at Γ by perturbation theory in HSE06, for the relaxed crystal."], "structure": {"cell": {"a": 3.599, "c": 4.988}, "sites": [["Ca", "1a", 0, 0, 0], ["O", "2d", "1/3", "2/3", 0.2284], ["H", "2d", "1/3", "2/3", 0.4206]], "relaxed_in": "HSE06", "starting_structure": "a measured one from the Crystallography Open Database"}, "values": {"electronic_permittivity": 2.4, "static_permittivity": 7.3, "refractive_index": 1.548, "birefringence": 0.042, "lowest_optical_vibration_at_Γ_in_cm⁻¹": 246, "highest_vibration_at_Γ_without_the_longitudinal_shift_in_cm⁻¹": 3875, "highest_vibration_at_Γ_with_the_longitudinal_shift_in_cm⁻¹": 3884}, "notes_on_the_results": {"notes": ["Electronic permittivity ε∞, with the ions held: 2.44 in the plane of a and b and 2.31 along c, with a mean of 2.40. Well below the gap and above the vibrations, the mean gives a refractive index of 1.548, and the birefringence is 0.042, with the lower index for a field along c.", "Born charges in e, as means over directions: Ca +2.24 (principal values +1.99, +2.36 and +2.36), O −1.45 (principal values −1.55, −1.55 and −1.24), H +0.33.", "Static permittivity, with the ions free and the cell held: 9.10 in the plane of a and b and 3.85 along c, with a mean of 7.35. Of the 4.95 that the ions add to the mean, 3.31 comes from the vibration at 280 cm⁻¹ (kinetic energy 56% O and 44% Ca), 1.13 from that at 379 cm⁻¹ (97% H) and 0.51 from that at 353 cm⁻¹ (51% O and 46% Ca). The polar vibrations' mean frequency, weighted by what each adds and taken over inverse squares, is 302 cm⁻¹.", "Optical vibrations at Γ, without the longitudinal shift, in cm⁻¹: 246 (×2), 280* (×2), 353*, 359, 379* (×2), 676 (×2), 3858, 3875*. Those marked * are infrared-active. The lowest one's kinetic energy is 99% O, and the highest one's 94% H. With the field that a long polar wave brings, the highest frequency in any direction is 3884 cm⁻¹."]}, "run_times": {"this_calculation": ["Our DFT code, HSE06 DFPT Γ-point phonons with their ground state (5 atoms, 240 k-points): 2.0 min on 16 vCPUs (AMD EPYC).", "Our DFT code, HSE06 single point (5 atoms, 48 k-points): 8 s on 16 vCPUs (Intel Xeon).", "Our DFT code, HSE06 DFPT permittivity and Born charges with their ground state (5 atoms, 48 k-points, 4×4×4 k-mesh for the field's response in a reduced basis, 48-point k-mesh for the exact exchange in that response): 65 s on 16 vCPUs (AMD EPYC).", "Together these used 51 vCPU-minutes."]}}